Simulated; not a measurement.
{"formula": "BaZnCrF7", "space_group": "P2_1/c", "property": "orbital make-up of the electronic states", "method": {"name": "r²SCAN+U (U = 1 eV on Cr), with Löwdin's projections of the states", "program": "our DFT code", "known_error": "In our tests on eleven compounds of Cr to Ni, VASP's U, which acts on other orbitals than our DFT code's, gave the d states 1 to 9 points more of the valence edge, in one made the lowest empty state another band's, and moved the d states' centre up by up to 0.4 eV and the anion's p down by up to 0.6 in the five where those were compared, while another choice of orbitals often changes a share by 10 to 60% of itself."}, "notes": ["Our DFT code projects the states on free atoms' orbitals, made orthogonal by Löwdin's method, and our own script averages over energy, so counts and shares are approximate.", "A shell's centre is the mean energy of the middle 80% of its filled states, over all its element's atoms, and its marks are the means around their 10% and 90% points. Its count includes its share of the bonds, so a formally empty shell has one too.", "What a shell has below the lowest energy that is counted, as in the 2s bands of N, O and F, is left out, so its count can be short.", "In our tests against measurement (in arXiv:1505.05245 and arXiv:2007.11150), r²SCAN put the d states of Zn and Cd 1.6 to 3.2 eV too high.", "Energies are from the valence-band top, and states are counted down to −12 eV, or −17 for Ba 5p and Zn 3d. A shell may have gaps between its marks, so its centre is a mean and needn't be a level. Weight in a distant band can pull a mark far out, and the centre too.", "The U lowers the filled states of the shell that it acts on and raises the empty ones, so these figures depend on its size.", "The shares of the highest filled and the lowest empty state are means over any states that are degenerate with them. Those within 0.3 eV can differ, since a flatter band nearby can outweigh that state.", "The rest of the states lies in shells that aren't named, such as most elements' outer s, or in no orbital, as between the atoms. Most metals' empty p shells aren't projected on, so their neighbours' counts and shares take in part of that weight.", "The empty d shell of Ba is projected on for the shares, and not for the counts.", "The d shell of Ba is wide enough to take in part of the neighbours' states, so its weight in the filled states can be too high.", "These states are calculated without spin–orbit coupling, which would split Ba 5p.", "The remaining notes are on the crystal's structure and ground state.", "In our tests on five chlorides and bromides, the gap in r²SCAN with a U was up to 1.5 eV too narrow. We have tested no fluoride, whose gap may be several eV too narrow.", "r²SCAN+U can choose the wrong magnetic order, or give one to a crystal that really has none."], "caution": "The crystal's structure or ground state is in some doubt; see the notes after the results.", "values": {"filled_shells": {"Ba 5p": {"electrons_per_atom": 6.0, "centre_eV": -10.13, "lower_mark_eV": -10.2, "upper_mark_eV": -9.1}, "Zn 3d": {"electrons_per_atom": 10.0, "centre_eV": -3.81, "lower_mark_eV": -5.4, "upper_mark_eV": -1.7}, "Cr 3d": {"electrons_per_atom": 3.9, "centre_eV": -1.98, "lower_mark_eV": -5.3, "upper_mark_eV": -0.1}, "F 2p": {"electrons_per_atom": 5.7, "centre_eV": -3.49, "lower_mark_eV": -5.4, "upper_mark_eV": -1.8}}, "shares_within_0.3_eV_of_the_valence_band_top_percent": {"Cr 3d": 67, "F 2p": 28, "Zn 3d": 1, "Ba 5d": 1, "the rest": 3}, "shares_within_0.3_eV_of_the_conduction_band_bottom_percent": {"Cr 3d": 73, "F 2p": 19, "Ba 5d": 1, "the rest": 7}, "shares_of_the_highest_filled_state_percent": {"Cr 3d": 61, "F 2p": 32, "Zn 3d": 4, "Ba 5d": 1, "the rest": 3}, "shares_of_the_lowest_empty_state_percent": {"Cr 3d": 74, "F 2p": 16, "Ba 5d": 1, "the rest": 8}, "other_spins_edge_below_the_valence_band_top_eV": 1.04, "other_spins_edge_above_the_conduction_band_bottom_eV": 0.87, "top_and_bottom_have_opposite_spins": false}, "structure": {"cell": {"a": 5.556, "b": 9.862, "c": 9.541, "beta": 93}, "sites": [["Ba", "4e", 0.2412, 0.1804, 0.0014], ["Zn", "4e", 0.1947, 0.6016, 0.8113], ["Cr", "4e", 0.305, 0.6132, 0.1869], ["F", "4e", 0.0228, 0.7058, 0.248], ["F", "4e", 0.1138, 0.5439, 0.6241], ["F", "4e", 0.1386, 0.0489, 0.6291], ["F", "4e", 0.2395, 0.692, 0.0019], ["F", "4e", 0.3868, 0.5424, 0.3653], ["F", "4e", 0.3924, 0.0548, 0.3778], ["F", "4e", 0.4753, 0.7235, 0.7462]], "relaxed_in": "r²SCAN+U (U = 1 eV on Cr)", "starting_structure": "a calculated one from the Materials Project"}, "ground_state": {"method": "r²SCAN+U", "program": "our DFT code", "energy_above_hull_meV_per_atom": 1, "magnetic_order": "ferromagnetic", "kind_of_order_is_decided_in_this_method": false}, "notes_on_the_results": {"notes": ["The highest energy at which Ba 5p holds most of the states is −10.01 eV, and the next band begins 3.85 eV above that.", "The remaining notes are on the crystal's structure and ground state.", "The magnetic order is undecided, since the lowest states are too close to rank with confidence.", "The gap depends on the order: in r²SCAN+U and on the same k-points, another state, with opposed spins and no net moment, has a gap that is 0.06 eV wider."]}, "run_times": {"this_property": ["Our DFT code, r²SCAN+U single point with density of states, 2 runs (40 atoms, 45 k-points, 360-point k-mesh for the density of states, spin-polarised): 3.7 to 4.5 min each on 16 vCPUs (AMD EPYC).", "Of these, the runs added for the analysis of the shells (methods run: r²SCAN+U) used 59 vCPU-minutes.", "Of these, the runs added for the analysis of the band edges (methods run: r²SCAN+U) used 71 vCPU-minutes.", "A calculation may also rest on runs that weren't added for it."]}}